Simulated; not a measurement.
{"formula": "Mn2Zn", "space_group": "Cmcm", "property": "electric field gradients and quadrupole couplings", "method": {"name": "r²SCAN", "program": "dft", "known_error": "In our tests on 74 crystals, none a known magnet or with a U, 83 quadrupole couplings lay typically 10% from the measured ones, but small ones can be far off, and in four salts with nearly degenerate d orbitals Fe's Mössbauer splittings were mostly 1.6 to 3 times too large."}, "notes": ["The gradients are for atoms at rest. Vzz is the tensor's principal value of largest size. A coupling is the size of eQVzz/h, for the isotope's tabulated quadrupole moment Q (Stone, IAEA, INDC(NDS)-0833, 2021). A site's number counts its element's sites in the structure's order.", "The gradients are those of the magnetic state, whose order, uneven filling of the orbitals or slight distortion can give a site a gradient or an asymmetry that the structure's symmetry forbids. Where it makes a site's atoms differ, the largest is given. An NQR line leaves out the hyperfine field of that order, which would split it.", "The remaining notes are on the crystal's structure and ground state.", "r²SCAN can give a metal moments that are too large, or that the real one lacks, and can choose the wrong order.", "r²SCAN's large moments on Mn made several metals' volumes over 5% too large in our tests."], "caution": "Some of these results are doubtful; see the notes after them.", "structure": {"cell": {"a": 3.071, "b": 12.904, "c": 4.326}, "sites": [["Mn", "4c", 0, 0.0785, 0.25], ["Mn", "4c", 0, 0.7444, 0.25], ["Zn", "4c", 0, 0.4104, 0.25]], "relaxed_in": "r²SCAN", "starting_structure": "a calculated one from the Alexandria database"}, "values": {"sites": {"Mn1": {"Vzz_1e21_V_per_m2": 0.56, "asymmetry": 0.69, "Vzz_axis": "along a", "isotope": "55Mn", "quadrupole_coupling_size_MHz": 4.5, "highest_NQR_line_MHz": 1.25}, "Mn2": {"Vzz_1e21_V_per_m2": 1.51, "asymmetry": 0.39, "Vzz_axis": "along b", "isotope": "55Mn", "quadrupole_coupling_size_MHz": 12.1, "highest_NQR_line_MHz": 3.52}, "Zn": {"Vzz_1e21_V_per_m2": 0.65, "asymmetry": 0.16, "isotope": "67Zn", "quadrupole_coupling_size_MHz": 1.9, "highest_NQR_line_MHz": 0.568}}}, "ground_state": {"method": "r²SCAN", "program": "dft", "energy_above_hull_meV_per_atom": 18, "magnetic_order": "antiferromagnetic"}, "notes_on_the_results": {"notes": ["At Mn1, a coarser mesh of k-points changes the gradient by 5%.", "By Löwdin's projections, Mn1's d orbitals hold 5.72 electrons, and dxy + dx²−y² − (dxz + dyz)/2 − dz² is +0.02, with z along the axis of Vzz; Mn2's d orbitals hold 5.62 electrons, and dxy + dx²−y² − (dxz + dyz)/2 − dz² is +0.02, with z along the axis of Vzz. These counts move charge from anions to cations, so they compare only between sites with like neighbours, and to about 0.03 electron. A positive imbalance makes Vzz more positive, but uneven p orbitals, which aren't counted, often outweigh it.", "At Zn, a coarser mesh of k-points may change the gradient by up to a quarter, or by 0.04 × 10²¹ V/m² where it is small.", "The remaining notes are on the crystal's structure and ground state.", "The crystal's relaxation moved far from the starting structure.", "The crystal lies 18 meV per atom above another structure of this formula, one from our own calculations in space group I4/mmm."]}, "run_times": {"this_property": ["r²SCAN single point with electric field gradients, 2 runs (12 atoms, spin-polarised): 11 s (528 k-points) and 50 s (1,088 k-points) on 16 vCPUs.", "r²SCAN single point (12 atoms, 528 k-points, spin-polarised): 38 s on 16 vCPUs (Intel Xeon).", "Together these used 26 vCPU-minutes."]}}